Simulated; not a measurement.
{"formula": "Ca2TiSn2O8", "space_group": "C2/m", "property": "Bader charges", "method": {"name": "r²SCAN, with Bader's analysis of the density", "program": "our DFT code", "known_error": "In our tests on over 100 crystals, our DFT code's and VASP's mean charges of an element differed by 0.01 e in the median, and by about 0.3 e at most, in perchlorates, where our DFT code's match a calculation with all the electrons."}, "notes": ["A Bader charge is not an oxidation state: in a salt it's usually smaller, and in an alloy it also counts how the atoms share the space.", "Our own script averages the atoms' charges, and gives any maximum of the density on a bond between two like atoms of a non-metal or metalloid to those atoms.", "The values leave out spin–orbit coupling.", "The remaining notes are on the crystal's structure and ground state.", "In a wide-gap oxide of Ti, V, Nb, Ta, Mo or W, the gap in r²SCAN is typically 0 to 15% below the measured edge of absorption, by our tests."], "values": {"mean_charges_e": {"Ca": 1.63, "Ti": 2.37, "Sn": 2.52, "O": -1.33}, "mean_basin_volumes_Å3": {"Ca": 12.6, "Ti": 6.8, "Sn": 10.2, "O": 15.1}}, "structure": {"cell": {"a": 11.23, "b": 6.349, "c": 5.152, "beta": 109.79}, "sites": [["Ca", "4i", 0.2783, 0, 0.8528], ["Ti", "2a", 0, 0, 0], ["Sn", "4h", 0, 0.2609, 0.5], ["O", "4i", 0.1, 0, 0.4041], ["O", "4i", 0.3892, 0, 0.5514], ["O", "8j", 0.1064, 0.2138, 0.9076]], "relaxed_in": "r²SCAN", "starting_structure": "a calculated one from the Open Quantum Materials Database"}, "ground_state": {"method": "r²SCAN", "program": "our DFT code", "energy_above_hull_meV_per_atom": 63, "magnetic_order": "none"}, "run_times": {"this_property": ["Our DFT code, r²SCAN single point with Bader charges (13 atoms, 216 k-points): 23 s on 4 vCPUs (AMD EPYC)."]}}